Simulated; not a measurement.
{"material": "amorphous SiO₂/largely crystalline HfO₂ with an oxide layer of 50% La and 50% Th", "family": "dipole layers between amorphous silica and largely crystalline hafnia", "design": {"dopant": "Th", "codopant": "La", "share": 50}, "added_cations_1e14_per_cm2": {"La": 3.63, "Th": 3.63}, "method": "Learned potentials made this structure. NEP89 quenched the two films, and PET-MAD relaxed them, and then, with every mass set to 25 u, melted the middle of the stack at 5000 K, held it at 3200 K for 4.5 ps, cooled it to 1400 K in 9 ps and then to 100 K, and relaxed it. r²SCAN at 500 eV (PAW, Γ point, dipole correction) then relaxed it for up to 12 steps, towards 0.12 eV/Å. Atoms tagged 0 stayed where the potentials put them, and those tagged 2 moved as one body. The undoped stacks' and crystalline oxides' values were calculated beforehand in the DFT code, with the same PAW files. A threshold shift is the vacuum step of a blank, which is the same stack with a layer of HfO₂, less this stack's.", "check_against_measurements": "This method missed its check: for six elements, differences between mean shifts were 0.32 V off, where 0.25 was allowed and predicting no change gives 0.44. That supports a large change's direction, and not its size. The other quantities are unchecked. No measured shift was compared for Th.", "limits": "There is no silicon channel, gate metal or fixed charge, and the layer was put at the interface by hand. The potentials have no explicit long-range electrostatics. PET-MAD's energies favour large dipoles more than r²SCAN's do, so it probably exaggerates differences between layers. The slab's free faces can set its gap. The melt's height is fixed by an assumed volume for each oxide, which the added thickness mostly repeats.", "note": "This is one small glass. Its step scatters from glass to glass by 0.6 to 1.2 V, depending on the layer, so only the mean of many is a prediction. A state's shares are as the DFT code divides it among the atoms, and another division would give other shares.", "zero_of_the_shifts": "The blank only adds HfO₂ to HfO₂, which should shift nothing, yet its vacuum step lies 0.26 ± 0.05 V from that of the stack with no layer, for an unknown cause. So the zero of these shifts is unsure by about that much, and those from the blank were mostly more negative than the measured ones.", "threshold_shift_of_all_cells_V": {"mean": -0.472, "standard_error": 0.069, "cells": 128, "mean_from_the_stack_with_no_layer": -0.207}, "r2SCAN": {"vacuum_step_hafnia_less_silica_eV": -1.725, "slab_gap_eV": 4.415, "highest_filled_state_shares": {"Si": 0.02, "O": 0.95, "Hf": 0.01, "Th": 0.02, "La": 0.0}, "lowest_empty_state_shares": {"Si": 0.0, "O": 0.41, "Hf": 0.55, "Th": 0.02, "La": 0.02}, "threshold_shift_V": 0.332, "largest_force_left_eV_per_angstrom": 0.085, "dopants": {"La": {"effective_coordination_number": 6.01, "oxygen_bond_angstrom": 2.467, "share_of_its_oxygens_on_Si": 0.14, "share_of_its_oxygens_on_Hf": 0.86}, "Th": {"effective_coordination_number": 5.31, "oxygen_bond_angstrom": 2.313, "share_of_its_oxygens_on_Si": 0.33, "share_of_its_oxygens_on_Hf": 0.62}}, "Si_O_Si_bridges": 43, "oxygens_on_one_Si": 10, "O_O_bonds": 0}, "structure_from_the_learned_potentials": {"cell_angstrom": [10.5, 10.5, 29.0], "elements": "Si O O O O O O O O O Si Si O Si O O O O O Si O O Si Si Si O O Si O O O O O Si Si Si Si O O O Si O Si O O Si O Si O O O O O O O Si Si O O Si O Si Si O O Si O O O O O Si Hf Hf O Hf Hf O O O Hf O Hf O O O O O O O O O O O Hf Hf O O O O O O O O O O O Hf O O O Hf O Hf Hf O Hf O O Hf O Hf Hf O O Hf O O Hf O O Hf Hf O Hf O O O Hf O Hf O O Hf O Th O Th O O O Th O La La Th O La O La O O O O O O", "tags": "0100100000001111101000011001101000111101010101101010101100100110000111101112121222122222222111221122211212211212121112121222111221112121111212211111111111111111111111", "positions_angstrom": [[1.001, 0.464, 6.118], [7.48, 9.141, 15.248], [0.733, 9.462, 5.492], [10.414, 1.648, 5.777], [7.615, 6.727, 14.855], [9.079, 9.995, 8.456], [3.467, 5.588, 7.331], [7.79, 6.24, 5.13], [2.524, 7.428, 5.505], [0.857, 7.606, 7.443], [3.625, 1.691, 6.582], [9.263, 5.832, 5.713], [9.978, 7.984, 14.717], [4.348, 7.884, 10.379], [6.894, 2.241, 12.642], [9.21, 3.174, 11.857], [6.984, 4.662, 11.723], [1.061, 4.887, 7.68], [4.52, 7.798, 11.98], [0.24, 6.236, 8.073], [2.949, 3.075, 7.069], [9.174, 3.035, 7.81], [0.988, 7.881, 5.841], [8.568, 4.631, 11.293], [3.28, 3.826, 11.031], [4.939, 6.402, 5.182], [7.831, 2.153, 5.752], [2.383, 1.109, 10.813], [0.409, 6.39, 9.668], [4.55, 7.909, 7.263], [3.919, 1.199, 10.13], [6.599, 3.22, 7.81], [0.977, 0.293, 7.724], [2.572, 4.368, 7.943], [8.507, 1.889, 12.634], [0.192, 10.264, 9.041], [1.261, 7.587, 10.437], [7.511, 9.138, 10.353], [10.41, 6.859, 5.121], [4.825, 3.35, 11.326], [3.802, 6.824, 6.298], [7.166, 2.6, 10.082], [9.294, 2.764, 6.186], [8.549, 4.63, 9.647], [5.089, 1.95, 5.914], [7.559, 9.662, 11.889], [3.002, 4.209, 9.485], [7.906, 3.385, 8.787], [0.935, 0.874, 10.051], [3.947, 0.714, 7.816], [6.138, 10.097, 12.501], [9.305, 6.053, 7.337], [0.549, 8.932, 9.859], [6.349, 5.993, 7.292], [2.993, 5.015, 12.078], [6.367, 3.177, 11.408], [7.565, 9.588, 8.786], [6.233, 4.165, 5.356], [2.816, 7.521, 9.95], [6.339, 5.727, 5.686], [6.504, 0.295, 8.56], [4.84, 0.293, 9.073], [8.425, 8.055, 14.317], [2.498, 0.951, 5.671], [7.126, 8.416, 7.767], [6.422, 2.822, 6.223], [9.533, 4.225, 5.461], [9.378, 5.723, 12.049], [5.466, 7.008, 9.533], [2.238, 2.637, 11.394], [4.65, 9.357, 9.736], [5.906, 7.376, 7.998], [1.739, 3.466, 19.708], [8.642, 5.563, 19.289], [7.816, 5.993, 17.462], [8.804, 7.206, 23.451], [5.533, 8.184, 19.8], [1.801, 8.461, 21.866], [0.106, 9.666, 19.972], [1.804, 0.486, 22.061], [3.553, 9.873, 22.35], [5.303, 8.461, 21.868], [5.227, 2.899, 15.972], [0.056, 6.057, 23.874], [3.553, 3.25, 23.821], [8.804, 5.734, 22.064], [0.053, 8.496, 23.823], [5.302, 3.21, 21.865], [7.049, 3.249, 23.82], [7.053, 8.499, 23.826], [3.555, 0.81, 23.875], [1.074, 2.059, 16.668], [3.476, 4.484, 20.286], [10.486, 4.893, 15.337], [3.554, 4.622, 22.35], [0.053, 9.871, 22.352], [2.027, 4.449, 17.972], [6.237, 4.025, 14.823], [0.054, 3.248, 23.819], [7.052, 0.809, 23.879], [1.804, 3.211, 21.865], [8.304, 8.685, 17.626], [10.476, 4.52, 20.232], [3.554, 6.059, 23.877], [5.114, 6.544, 16.296], [8.802, 8.461, 21.868], [5.305, 0.485, 22.06], [8.025, 0.02, 16.667], [3.805, 9.465, 20.039], [5.302, 5.736, 22.061], [3.79, 8.395, 14.647], [7.053, 9.872, 22.354], [7.307, 7.123, 19.781], [1.805, 7.206, 23.448], [5.1, 3.289, 19.714], [8.184, 8.459, 12.784], [0.412, 0.492, 18.129], [8.802, 0.485, 22.065], [7.032, 9.667, 20.285], [5.304, 1.956, 23.448], [4.243, 6.785, 19.16], [8.803, 1.957, 23.45], [5.303, 7.206, 23.45], [7.052, 6.06, 23.874], [0.423, 1.942, 19.44], [6.831, 7.524, 16.673], [7.083, 4.321, 20.206], [0.054, 0.809, 23.875], [1.804, 1.958, 23.448], [5.165, 3.979, 17.82], [2.197, 6.204, 14.473], [8.75, 8.762, 19.612], [7.052, 4.622, 22.35], [3.396, 2.123, 19.259], [0.054, 4.622, 22.349], [8.829, 3.768, 18.166], [6.874, 1.648, 16.557], [6.216, 1.717, 19.36], [1.607, 3.947, 16.009], [1.806, 5.736, 22.058], [0.574, 1.3, 14.815], [3.549, 8.5, 23.82], [8.802, 3.211, 21.866], [3.834, 5.668, 17.544], [9.949, 0.18, 16.236], [1.631, 8.193, 15.478], [1.922, 9.75, 17.754], [4.155, 10.218, 13.518], [2.284, 6.984, 17.252], [8.858, 0.404, 18.536], [8.626, 0.432, 11.932], [0.846, 5.291, 12.971], [1.777, 10.288, 14.57], [1.826, 7.894, 19.473], [8.295, 4.39, 15.838], [8.396, 2.294, 19.73], [5.695, 8.924, 17.854], [4.478, 6.23, 13.781], [2.589, 0.054, 12.002], [4.207, 0.286, 18.138], [4.328, 1.223, 15.356], [1.44, 2.977, 14.204], [9.198, 1.808, 14.096], [9.956, 7.097, 19.339], [3.58, 4.25, 15.784], [1.16, 7.306, 12.008]]}, "structure_after_r2SCAN": {"cell_angstrom": [10.5, 10.5, 29.0], "elements": "Si O O O O O O O O O Si Si O Si O O O O O Si O O Si Si Si O O Si O O O O O Si Si Si Si O O O Si O Si O O Si O Si O O O O O O O Si Si O O Si O Si Si O O Si O O O O O Si Hf Hf O Hf Hf O O O Hf O Hf O O O O O O O O O O O Hf Hf O O O O O O O O O O O Hf O O O Hf O Hf Hf O Hf O O Hf O Hf Hf O O Hf O O Hf O O Hf Hf O Hf O O O Hf O Hf O O Hf O Th O Th O O O Th O La La Th O La O La O O O O O O", "tags": "0100100000001111101000011001101000111101010101101010101100100110000111101112121222122222222111221122211212211212121112121222111221112121111212211111111111111111111111", "positions_angstrom": [[1.001, 0.464, 6.118], [7.438, 9.339, 15.011], [0.733, 9.462, 5.492], [10.414, 1.648, 5.777], [7.318, 6.939, 14.555], [9.079, 9.995, 8.456], [3.467, 5.588, 7.331], [7.79, 6.24, 5.13], [2.524, 7.428, 5.505], [0.857, 7.606, 7.443], [3.625, 1.691, 6.582], [9.263, 5.832, 5.713], [9.822, 7.925, 14.728], [4.365, 7.91, 10.373], [7.025, 2.336, 12.654], [9.264, 3.338, 11.773], [6.933, 4.722, 11.652], [1.061, 4.887, 7.68], [4.547, 7.904, 11.977], [0.24, 6.236, 8.073], [2.949, 3.075, 7.069], [9.174, 3.035, 7.81], [0.988, 7.881, 5.841], [8.5, 4.764, 11.207], [3.336, 3.809, 11.007], [4.939, 6.402, 5.182], [7.831, 2.153, 5.752], [2.372, 1.127, 10.758], [0.443, 6.395, 9.677], [4.55, 7.909, 7.263], [3.923, 1.218, 10.114], [6.599, 3.22, 7.81], [0.977, 0.293, 7.724], [2.572, 4.368, 7.943], [8.614, 1.962, 12.457], [0.176, 10.277, 9.036], [1.279, 7.62, 10.439], [7.49, 9.092, 10.312], [10.41, 6.859, 5.121], [4.824, 3.272, 11.369], [3.802, 6.824, 6.298], [7.19, 2.618, 10.091], [9.294, 2.764, 6.186], [8.492, 4.699, 9.576], [5.089, 1.95, 5.914], [7.614, 9.792, 11.756], [3.061, 4.201, 9.466], [7.906, 3.385, 8.787], [0.904, 0.912, 10.03], [3.947, 0.714, 7.816], [6.206, 10.229, 12.379], [9.305, 6.053, 7.337], [0.556, 8.949, 9.858], [6.349, 5.993, 7.292], [3.052, 5.029, 12.013], [6.405, 3.196, 11.418], [7.565, 9.588, 8.786], [6.233, 4.165, 5.356], [2.831, 7.539, 9.956], [6.339, 5.727, 5.686], [6.504, 0.295, 8.56], [4.85, 0.306, 9.063], [8.341, 8.166, 14.154], [2.498, 0.951, 5.671], [7.126, 8.416, 7.767], [6.422, 2.822, 6.223], [9.533, 4.225, 5.461], [9.3, 5.882, 11.966], [5.466, 7.015, 9.537], [2.229, 2.662, 11.33], [4.646, 9.373, 9.72], [5.906, 7.376, 7.998], [1.686, 3.634, 19.431], [8.582, 5.833, 18.968], [7.871, 6.299, 17.132], [8.776, 7.442, 23.156], [5.445, 8.472, 19.52], [1.772, 8.696, 21.572], [0.04, 9.913, 19.713], [1.776, 0.721, 21.766], [3.525, 10.108, 22.055], [5.275, 8.696, 21.574], [5.256, 3.028, 15.765], [0.028, 6.292, 23.579], [3.525, 3.485, 23.526], [8.775, 5.969, 21.77], [0.025, 8.732, 23.528], [5.273, 3.446, 21.57], [7.021, 3.484, 23.526], [7.024, 8.734, 23.531], [3.526, 1.045, 23.58], [1.184, 2.128, 16.455], [3.463, 4.683, 19.929], [10.334, 4.729, 14.911], [3.525, 4.857, 22.055], [0.025, 10.107, 22.058], [1.977, 4.548, 17.684], [6.06, 4.25, 14.518], [0.026, 3.484, 23.524], [7.024, 1.045, 23.585], [1.776, 3.447, 21.57], [8.124, 9.016, 17.381], [10.476, 4.751, 19.946], [3.526, 6.294, 23.582], [5.09, 6.603, 16.275], [8.774, 8.696, 21.574], [5.277, 0.721, 21.766], [8.091, 0.309, 16.297], [3.731, 9.701, 19.794], [5.274, 5.971, 21.767], [3.735, 8.301, 14.568], [7.025, 10.107, 22.06], [7.224, 7.374, 19.444], [1.777, 7.441, 23.154], [5.041, 3.314, 19.457], [8.372, 8.675, 12.646], [0.393, 0.657, 17.872], [8.774, 0.72, 21.771], [6.994, 9.91, 20.004], [5.276, 2.192, 23.154], [4.156, 7.029, 19.021], [8.775, 2.192, 23.155], [5.274, 7.442, 23.156], [7.023, 6.295, 23.58], [0.372, 2.142, 19.168], [6.723, 7.768, 16.452], [7.089, 4.542, 19.919], [0.026, 1.044, 23.58], [1.776, 2.194, 23.153], [5.18, 4.08, 17.602], [2.022, 6.003, 14.47], [8.684, 9.01, 19.32], [7.024, 4.858, 22.055], [3.354, 2.247, 19.019], [0.026, 4.858, 22.054], [8.842, 4.064, 17.863], [7.152, 2.094, 16.149], [6.286, 1.895, 19.02], [1.623, 4.132, 15.705], [1.778, 5.972, 21.763], [0.751, 1.338, 14.619], [3.521, 8.735, 23.525], [8.774, 3.446, 21.571], [3.797, 5.76, 17.528], [10.032, 0.232, 15.973], [1.552, 8.169, 15.282], [1.826, 9.8, 17.494], [4.19, 10.058, 13.341], [2.258, 7.059, 17.086], [8.856, 0.687, 18.182], [8.64, 0.583, 11.6], [0.795, 5.21, 12.738], [1.922, 10.284, 14.476], [1.775, 8.078, 19.244], [8.195, 4.571, 15.582], [8.418, 2.568, 19.402], [5.509, 9.125, 17.565], [4.529, 6.084, 13.821], [2.56, 0.054, 11.928], [3.965, 0.386, 17.676], [4.473, 1.225, 15.356], [1.588, 3.015, 13.993], [9.378, 1.712, 13.852], [9.895, 7.358, 19.027], [3.62, 4.313, 15.588], [1.183, 7.328, 12.016]]}, "run_times": ["melt and quench of 2 cells with the learned potential PET-MAD, 64 runs (166 atoms): 2,621 to 6,286 s each on 4 vCPUs (AMD EPYC, Intel Xeon).", "r²SCAN relaxation, 128 runs (166 atoms): 142 to 2,035 s each on 16 vCPUs (AMD EPYC, Intel Xeon).", "HSE06 single point, 4 runs (166 atoms): 445 to 639 s each on 16 vCPUs (AMD EPYC)."]}